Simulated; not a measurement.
{"formula": "C12H36Br2P4Tc", "space_group": "I-42m", "property": "electric field gradients and quadrupole couplings", "method": {"name": "r²SCAN+rVV10", "program": "dft", "known_error": "In our tests on 74 crystals, none a known magnet or with a U, 83 quadrupole couplings lay typically 10% from the measured ones, but small ones can be far off, and in four salts with nearly degenerate d orbitals Fe's Mössbauer splittings were mostly 1.6 to 3 times too large."}, "notes": ["The gradients are for atoms at rest. Vzz is the tensor's principal value of largest size. A coupling is the size of eQVzz/h, for the isotope's tabulated quadrupole moment Q (Stone, IAEA, INDC(NDS)-0833, 2021). A site's number counts its element's sites in the structure's order.", "Our tests had no ²H. Where water or a CH₃, NH₃ or NH₄ group turns, a measured coupling is an average, and can be far smaller.", "The remaining notes are on the crystal's structure and ground state.", "Without a U, the gap in r²SCAN+rVV10 of a compound with moments on an open d shell can be several times too narrow.", "r²SCAN+rVV10 can choose the wrong magnetic order, or give one to a crystal that really has none."], "caution": "The crystal's structure or ground state is in some doubt; see the notes after the results.", "values": {"sites": {"Tc": {"Vzz_1e21_V_per_m2": -27.8, "asymmetry": 0.68, "isotope": "99Tc", "quadrupole_coupling_size_MHz": 86.7, "highest_NQR_line_MHz": 13.9}, "C1": {"Vzz_1e21_V_per_m2": 0.56, "asymmetry": 0.05}, "C2": {"Vzz_1e21_V_per_m2": 0.63, "asymmetry": 0.61}, "P": {"Vzz_1e21_V_per_m2": -9.12, "asymmetry": 0.08}, "H1": {"Vzz_1e21_V_per_m2": 2.82, "asymmetry": 0.01, "isotope": "2H", "quadrupole_coupling_size_MHz": 0.195, "highest_NQR_line_MHz": 0.147}, "H2": {"Vzz_1e21_V_per_m2": 2.96, "asymmetry": 0.01, "isotope": "2H", "quadrupole_coupling_size_MHz": 0.205, "highest_NQR_line_MHz": 0.154}, "H3": {"Vzz_1e21_V_per_m2": 2.81, "asymmetry": 0.01, "isotope": "2H", "quadrupole_coupling_size_MHz": 0.194, "highest_NQR_line_MHz": 0.146}, "H4": {"Vzz_1e21_V_per_m2": 2.76, "asymmetry": 0.01, "isotope": "2H", "quadrupole_coupling_size_MHz": 0.191, "highest_NQR_line_MHz": 0.144}, "H5": {"Vzz_1e21_V_per_m2": 2.87, "asymmetry": 0.01, "isotope": "2H", "quadrupole_coupling_size_MHz": 0.199, "highest_NQR_line_MHz": 0.149}, "Br": {"Vzz_1e21_V_per_m2": 31.1, "asymmetry": 0.2, "Vzz_axis": "along c (towards a neighbouring Tc)", "isotope": "79Br", "quadrupole_coupling_size_MHz": 232, "highest_NQR_line_MHz": 117}}}, "structure": {"cell": {"a": 9.357, "c": 11.96}, "sites": [["Tc", "2a", 0, 0, 0], ["C", "8i", 0.2338, 0.2338, 0.4138], ["C", "16j", 0.1262, 0.3347, 0.1164], ["P", "8i", 0.1795, 0.1795, 0.0326], ["H", "8i", 0.1549, 0.1549, 0.441], ["H", "16j", 0.05, 0.4006, 0.0714], ["H", "16j", 0.0754, 0.2965, 0.1928], ["H", "16j", 0.1008, 0.2803, 0.6378], ["H", "16j", 0.1813, 0.3141, 0.3621], ["Br", "4e", 0, 0, 0.2187]], "relaxed_in": "r²SCAN+rVV10", "starting_structure": "a measured one from the Crystallography Open Database"}, "ground_state": {"method": "r²SCAN+rVV10", "program": "dft", "energy_above_hull_meV_per_atom": 39, "magnetic_order": "ferromagnetic", "kind_of_order_is_decided_in_this_method": false}, "notes_on_the_results": {"notes": ["By Löwdin's projections, Br's p orbital along the axis of Vzz holds 1.67 electrons, and the two across it 1.93 each on average. These counts move charge from anions to cations, so they compare only between sites with like neighbours, and to about 0.03 electron. In our tests such counts followed large changes of a gradient, but not always those of about 10%.", "The gradients are those of the magnetic state, whose order, uneven filling of the orbitals or slight distortion can give a site a gradient or an asymmetry that the structure's symmetry forbids. Where it makes a site's atoms differ, the largest is given. Vzz runs from +27.5 to +31.1 at Br, from +0.40 to +0.56 at C1, from +0.47 to +0.63 at C2 and from −9.12 to −8.25 at P. An NQR line leaves out the hyperfine field of that order, which would split it.", "The remaining notes are on the crystal's structure and ground state.", "The magnetic order is undecided, since the lowest states are too close to rank with confidence.", "A distortion to a lower symmetry strains the crystal by up to 1.2% and shifts atoms by up to 0.09 Å, which is averaged out in the structure that is given."]}, "run_times": {"this_property": ["r²SCAN+rVV10 single point with electric field gradients (110 atoms, 45 k-points, spin-polarised): 2.0 min on 16 vCPUs (AMD EPYC).", "r²SCAN+rVV10 single point (110 atoms, 45 k-points, spin-polarised): 2.5 min on 16 vCPUs (AMD EPYC).", "Together these used 71 vCPU-minutes."]}}